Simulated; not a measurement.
{"formula": "CoSbTe", "space_group": "Pmn2_1", "property": "electric field gradients and quadrupole couplings", "method": {"name": "r²SCAN", "program": "dft", "known_error": "In our tests on 74 crystals, 83 quadrupole couplings of various elements lay typically 10% from the measured ones, and within 25% four times in five, though small ones can be far off."}, "notes": ["The gradients are for atoms at rest. Vzz is the tensor's principal value of largest size. A coupling is the size of eQVzz/h, for the isotope's tabulated quadrupole moment Q (Stone, IAEA, INDC(NDS)-0833, 2021).", "Spin–orbit coupling is left out, which can move the gradients at and beside Sb and Te. In our tests it moved some heavy elements' by next to nothing, and Bi's in Bi₂Se₃ by over half."], "caution": "Some of these results are doubtful; see the notes after them.", "values": {"sites": {"Co": {"Vzz_1e21_V_per_m2": -1.13, "asymmetry": 0.94, "isotope": "59Co", "quadrupole_coupling_size_MHz": 11.5, "highest_NQR_line_MHz": 2.24}, "Sb": {"Vzz_1e21_V_per_m2": 30.0, "asymmetry": 0.1, "Vzz_axis": "at 80° to its shortest bond (to Co)", "isotope": "121Sb", "quadrupole_coupling_size_MHz": 393, "highest_NQR_line_MHz": 118}, "Te": {"Vzz_1e21_V_per_m2": 14.4, "asymmetry": 0.92}}}, "structure": {"cell": {"a": 3.851, "b": 5.244, "c": 6.217}, "sites": [["Co", "2a", 0, 0.2482, 0], ["Sb", "2a", 0, 0.4768, 0.359], ["Te", "2a", 0, 0.0329, 0.6346]], "relaxed_in": "r²SCAN", "starting_structure": "a calculated one from the Alexandria database"}, "ground_state": {"method": "r²SCAN", "program": "dft", "energy_above_hull_meV_per_atom": 0, "magnetic_order": "none"}, "notes_on_the_results": {"notes": ["Among the atoms of Sb, Vzz lies along 2 different directions.", "By Löwdin's projections, Sb's p orbital along the axis of Vzz holds 0.92 electrons, and the two across it 1.19 each on average. These counts move charge from anions to cations, so they compare only between sites with like neighbours, and to about 0.03 electron. In our tests such counts followed large changes of a gradient, but not always those of about 10%.", "At Co and Te, a coarser mesh of k-points may change the gradient by up to a quarter, or by 0.04 × 10²¹ V/m² where it is small.", "Where the asymmetry is near 1, Vzz's sign and axis say little."]}, "run_times": {"this_property": ["r²SCAN single point with electric field gradients (6 atoms, 2,970 k-points): 31 s on 16 vCPUs (AMD EPYC).", "r²SCAN single point with electric field gradients (6 atoms, 1,512 k-points): 56 s on 4 vCPUs (AMD EPYC).", "r²SCAN single point (6 atoms, 700 k-points): 41 s on 4 vCPUs (AMD EPYC).", "Together these used 15 vCPU-minutes."]}}